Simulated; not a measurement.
{"step": "Ni(acac)2* → Ni(CH3C(O)CHC(CH2)O)(acac)* + H*", "covered_by": "H*, 4 in the cell, or 2.6 a nm²", "abbreviations": {"acac": "acetylacetonate, C5H7O2"}, "face": "NiSi(111)", "about": "Part of a network of reactions for the thermal atomic layer deposition of NiSi on itself. The slab was cut from the crystal at rev-vdW-DF2's lattice (a = 5.156, b = 3.364, c = 5.600 Å), and is 8.2 Å thick, with its lowest 57% of atoms held and Ni and Si outermost. In rev-vdW-DF2 it had the lowest surface energy, by only 1 to 3%, of 39 endings of 9 low-index faces that aren't polar, each in its smallest cell, at chemical potentials midway between those of the film's equilibria with its two neighbouring solids. In rev-vdW-DF2's tests of this slab with Cl, CO and an adatom, a finer k-mesh than the energies' moved an energy of adsorption by up to 0.01 eV (0.8%), a wider cell (where the site was the same) by 0.009 eV (0.7%), and more held layers by 0.03 eV (2.3%), where the percentages are of those energies' mean size.", "method": "Plane-wave PAW DFT in our DFT code. rev-vdW-DF2 made the structures and vibrations, from starts that learned potentials proposed, and r²SCAN+rVV10, optB88-vdW and RPBE are single points on those structures. optB88-vdW is close kin to rev-vdW-DF2, so their agreement shows little. RPBE has no dispersion, so it binds large fragments too weakly, to the slab and to each other. A star marks what is adsorbed. Energies are electronic, with no zero-point energy unless they say so. PET-MAD ran with D3 dispersion. The slab is Ni56Si64, with its lowest 68 atoms held, in a cell of 1.54 nm² by 25 Å, with a dipole correction. Its k-mesh is 2×2 shifted for structures and 3×3 shifted for energies, which are extrapolated from a Gaussian smearing of 0.2 eV. Each energy had a search for lower electronic states. rev-vdW-DF2's also tested for a magnet, and the other methods have spin only where it found one. In a bond or a structure the slab's atoms are marked (s) and the layer's (l), and z is from the slab's highest atom under the layer alone. Atoms count as bonded within 1.22 times the sum of their covalent radii plus 0.1 Å, and hollows of different stacking aren't told apart. Wavenumbers are with the slab held still, so by the reduced mass the stretch of a bond to one of its atoms is too low, by up to about half where that atom is much the lighter. The layer is held still too, so the stretch of a heavy atom's bond to one of its light atoms can be several times too low. The layer's copies are spectators, and whatever the equation names is added to them. Every structure has that same count, which stay whole on the slab but are arranged anew, and its energy is taken against the layer alone, as its own search arranged it, which needn't be the lowest way. What is added can squeeze the spectators into the rest of a small cell, which can cost more than on a wide face at this coverage. Only a metal atom that is added, bare or in a complex, may bond to spectators, and not if one of its ligands is their like. Any other bond to one counts as another species, and so as another step. Whether such a layer would form, or last at a process's temperature, isn't tested here. Each reactant and product is at its lowest found, in a cell of its own with the whole layer. But Ni(acac)2* was sought by landing the free molecule, so a lower form may lie behind a barrier. A path may pass through such a form, and the values still count from the given one.", "the_layer_alone_in_rev-vdW-DF2": {"copies_by_their_bonds": {"H to 1 Si": 4}}, "search": "The learned potential PET-MAD began 18 scans and 40 guesses with the bonds half made, tried tops in 160 further arrangements of the spectators, and refined the lowest. DFT tried 3 of its lowest paths, and a lower one may exist. Moves between sites, of the spectators too, are taken to be faster than the step.", "known_errors": ["Against 15 barriers of small molecules on Ru, Rh, Ir and NiAl, derived from measurements (three are those of functionals that match molecular beams, one of them RPBE), the mean absolute error was 0.41 eV (46% of the mean size) in rev-vdW-DF2, 0.50 (55%) in r²SCAN+rVV10, 0.35 (39%) in optB88-vdW and 0.16 (18%) in RPBE. On average rev-vdW-DF2 put the 7 from the gas 0.56 eV (77%) too low, the 5 splittings on the surface 0.29 eV (31%) too low and the 3 recombinations 0.28 eV (22%) too high. In rev-vdW-DF2, 29 differences between them of over 0.2 eV (0.87 on average) were 58% off, and 86% had the right sign. So rev-vdW-DF2 missed our pass mark (0.2 eV and 25%, with differences under 50% off and 85% right in sign). RPBE met it. Trends between faces are barely tested. No measured case had a halogen, a precursor or a large ligand, or was on Mo or a silicide.", "In all 26 whole reactions that were checked against tabulated enthalpies (of metal halides, carbonyls and RuO₄), all four methods put the way from the gaseous precursor to the film too far uphill, by a mean 1.6 to 1.9 eV a molecule (47% to 57% of the mean size). Their spread doesn't show this error, and how it's shared among the steps is unknown.", "That check is of clean faces. Among spectators only two values were checked, water's binding among O on Ru and CO's barrier to burning among O on Rh (with 0.44 of a layer, against the measured 0.5), and the mean absolute error was 0.18 eV (20% of the mean size) in rev-vdW-DF2, 0.33 (37%) in r²SCAN+rVV10, 0.18 (21%) in optB88-vdW and 0.27 (30%) in RPBE. These are too few for a pass.", "A lower arrangement may exist. A fragment that is no step's reactant has seldom had such a start.", "Of 161 random states and tops on covered faces, a search twice as long from another seed found one lower by over 0.1 eV for 29 (18%), by 1.12 eV at most, and only a higher one for 25. It found one for 1 of the 2 that had none.", "In 14 random cases with no spin in the narrower cells, VASP's r²SCAN+rVV10 gave the saddles' heights over their two ends within 0.008 eV of this program's on average (1.0% of their mean size), and 0.04 eV at worst."], "outcome": "The top is a saddle that was converged on DFT's forces, with a negative curvature along its mode. DFT relaxations from its two sides gave the structures before and after it. Those could stop at 0.05 eV/Å, so either may be a shelf and no true minimum.", "top_above_the_reactants_eV": {"covered": {"rev-vdW-DF2": 1.27, "r²SCAN+rVV10": 1.23, "optB88-vdW": 1.37, "RPBE": 1.58, "range": "0.35 eV, 26% of their mean size (0.14 eV without RPBE)"}, "clean": {"rev-vdW-DF2": 0.47, "r²SCAN+rVV10": 0.49, "optB88-vdW": 0.64, "RPBE": 0.74}}, "top_above_the_free_molecule_eV": {"covered": {"rev-vdW-DF2": -1.22, "r²SCAN+rVV10": -1.5, "optB88-vdW": -1.22, "RPBE": 1.68, "range": "3.18 eV, 226% of their mean size (0.28 eV without RPBE)", "signs": "differ, but only by RPBE's"}, "clean": {"rev-vdW-DF2": -2.0, "r²SCAN+rVV10": -2.37, "optB88-vdW": -2.01, "RPBE": 0.74}}, "rise_of_the_top_from_the_clean_face_eV": {"rev-vdW-DF2": 0.78, "r²SCAN+rVV10": 0.87, "optB88-vdW": 0.79, "RPBE": 0.95, "range": "0.17 eV, 20% of their mean size (0.09 eV without RPBE)", "signs": "agree"}, "entrance": "PET-MAD pressed the molecule through the layer onto the slab and lifted it off in several ways, and DFT relaxed only the highest point of the lowest one or two, with the height of its centre held and springs that keep its bonds from stretching far, which can raise it. A point whose layer then moved by over 0.8 Å is passed over, so the easiest way in may be lower. It lay 3.2 Å from the slab, and at -0.56 eV against the free molecule in rev-vdW-DF2. So no clear barrier over the gas was seen, but the potential may hide one further in.", "rates": {"about": "By transition-state theory, at kT/h over the highest in free energy of the top and the two sides, with no tunnelling, diffusion or count of equivalent paths. Where two fragments meet, a constant is per site, and is to be multiplied by both coverages. The adsorbate's atoms vibrate harmonically on a rigid slab, with imaginary modes and those under 50 cm⁻¹ raised to that, which understates the entropy of what is loosely bound. They leave out the layer's own vibrations and the entropy of its arrangements. The products apart have no energy here, so no rise to them is counted.", "°C": [200, 300, 400], "forward": {"rev-vdW-DF2_zero_point_change_to_the_top_eV": -0.13, "rev-vdW-DF2_prefactor_over_the_top_at_300_°C_per_s": "4.2e+11", "log10_rate_constant_per_s": {"rev-vdW-DF2": [-0.5, 1.6, 3.1], "r²SCAN+rVV10": [-0.1, 2.0, 3.4], "optB88-vdW": [-1.6, 0.7, 2.4], "RPBE": [-3.8, -1.1, 0.8], "range": [3.7, 3.1, 2.6], "range_without_RPBE": [1.5, 1.3, 1.0]}}, "from_the_gas": {"about": "Of an ideal gas that is trapped at every collision, and then either leaves or takes this step, on 15 sites a nm². It assumes a free way to where the path begins, which may be a ready hole in the layer, so the real chance may be orders of magnitude lower.", "collisions_per_site_and_s_at_10_Pa": [5000.0, 4600.0, 4200.0], "log10_chance_per_collision_if_the_way_in_is_free": {"rev-vdW-DF2": [0.0, 0.0, 0.0], "r²SCAN+rVV10": [0.0, 0.0, 0.0], "optB88-vdW": [0.0, 0.0, 0.0], "RPBE": [-24.3, -21.4, -19.3], "range": [24.3, 21.4, 19.3], "range_without_RPBE": [0.0, 0.0, 0.0]}}}, "in_rev-vdW-DF2": {"apart": {"Ni(acac)2*": "Ni to 1 Ni and 3 Si; C to 1 Si (×2); O to 1 Si (×2)", "H*": "H to 1 Si"}, "along_the_path": {"before": {"eV_against_the_top_on_the_structures_mesh": -1.26, "parting_C25–H27_Å": 1.1, "bonded": "Ni to 1 Ni and 3 Si; C to 1 Si (×2); O to 1 Si (×2)"}, "top": {"eV_against_the_top_on_the_structures_mesh": 0.0, "parting_C25–H27_Å": 1.62, "bonded": "Ni to 1 Ni and 3 Si; C to 1 Si (×2); O to 1 Si (×2); C to 1 Ni; H to 1 Ni and 1 Si"}, "after": {"eV_against_the_top_on_the_structures_mesh": -0.52, "parting_C25–H27_Å": 2.61, "bonded": "Ni to 1 Ni and 3 Si; C to 1 Si (×2); O to 1 Si (×2); C to 1 Ni; H to 1 Ni and 1 Si"}}, "at_the_top": {"bonds_to_the_slab_Å": {"Ni1–Si(s)": [2.25, 2.34, 2.63], "Ni1–Ni(s)": [2.43], "C6–Si(s)": [1.96], "O7–Si(s)": [1.71], "O15–Si(s)": [1.75], "C22–Si(s)": [2.0], "C25–Ni(s)": [2.31], "H27–Ni(s)": [1.55], "H27–Si(s)": [1.86]}, "own_bonds_Å": {"C2–C6": 1.53, "C6–O7": 1.43, "C6–C8": 1.51, "C8–C10": 1.36, "C10–C11": 1.49, "Ni1–O15": 2.18, "C10–O15": 1.38, "C16–C20": 1.5, "Ni1–O21": 2.19, "C20–O21": 1.24, "C20–C22": 1.48, "C22–C24": 1.52, "C24–C25": 1.44, "Ni1–O29": 2.04, "C24–O29": 1.26}, "bader_charge_e": -2.96, "bader_charges_e": {"Ni1": 0.22, "C2": 0.03, "C6": -0.06, "O7": -1.28, "C8": -0.07, "C10": 0.47, "C11": 0.03, "O15": -1.32, "C16": -0.01, "C20": 0.9, "O21": -1.1, "C22": -0.56, "C24": 0.82, "C25": -0.16, "O29": -1.12}, "work_function_eV": {"the_layer_alone": 4.91, "with_it": 4.17}, "wavenumbers_cm-1": "979i 61 74 85 96 108 113 118 142 154 164 173 176 187 204 215 228 245 254 257 270 274 320 334 349 372 396 432 440 487 503 545 564 596 602 650 688 702 784 810 837 860 873 911 933 946 963 984 1002 1006 1010 1020 1037 1071 1131 1132 1152 1214 1286 1300 1334 1347 1353 1402 1407 1409 1414 1421 1424 1434 1491 1585 1594 1672 2918 2925 2930 2972 2973 2981 2995 2998 3029 3031 3054 3059 3085", "to_the_nearest_spectators_Å": ["H26–H(l) 2.04", "O15–H(l) 3.09", "H27–H(l) 3.54"], "structure_Å": "Ni1 0.00 0.00 1.10; C2 4.67 0.00 2.70; H3 5.02 0.96 2.31; H4 4.15 0.17 3.65; H5 5.54 -0.65 2.87; C6 3.70 -0.64 1.70; O7 2.66 0.30 1.44; C8 3.20 -1.96 2.24; H9 3.95 -2.52 2.81; C10 1.95 -2.48 2.26; C11 1.54 -3.68 3.04; H12 1.10 -4.44 2.37; H13 2.39 -4.13 3.57; H14 0.76 -3.40 3.76; O15 0.89 -1.94 1.55; C16 -1.08 3.73 3.17; H17 -0.06 4.06 3.39; H18 -1.57 4.45 2.50; H19 -1.67 3.70 4.10; C20 -1.05 2.37 2.53; O21 0.02 1.75 2.42; C22 -2.34 1.83 2.01; H23 -3.21 2.41 2.36; C24 -2.52 0.34 2.25; C25 -3.84 -0.20 2.14; H26 -4.70 0.46 2.27; H27 -3.70 -1.25 0.91; H28 -3.96 -1.16 2.66; O29 -1.53 -0.43 2.39; Si(s) -1.36 -0.41 -0.64; Ni(s) -0.20 1.71 -0.62; Si(s) 1.92 0.68 -0.06; Si(s) 1.07 -2.03 -0.19; Si(s) 4.46 -1.11 -0.05; Si(s) -2.38 1.86 0.01; Ni(s) -3.73 -0.13 -0.16; Si(s) -4.18 -2.38 -0.48; H(l) -6.05 1.51 1.16; H(l) -1.58 -3.80 1.45; H(l) -4.83 -4.58 1.29"}}, "notes": ["Ni(acac)2* is bound differently on the clean face (Ni to 1 Si; C to 1 Si; O to 1 Si (×2)), so the two faces' values are of unlike states.", "In RPBE the reactant lies above the free molecule at this structure, so barriers and rates from that state mean little there."], "run_times": ["a search for a fragment's layers with the learned potential PET-MAD (157 atoms): 5,716 s on 16 vCPUs (Intel Xeon).", "anneals by molecular dynamics, and relaxations with a learned potential, and not DFT (124 atoms): 100 s on one shared H100.", "relaxations with a learned potential, and not DFT (124 atoms): 1 s on one shared H100.", "rev-vdW-DF2 relaxation of a slab in our DFT code, 4 runs (124 atoms): 77 to 171 s each on 16 vCPUs (AMD EPYC, Intel Xeon).", "rev-vdW-DF2 single point on a slab in our DFT code, with a search for lower electronic states, 3 runs (124 atoms): 44 to 907 s each on 16 vCPUs (AMD EPYC, Intel Xeon).", "a search for a fragment's poses with the learned potential PET-MAD (149 atoms): 3,573 s on 16 vCPUs (AMD EPYC).", "a search for a step's saddles with the learned potential PET-MAD, 2 runs (149 to 153 atoms): 3,534 to 4,261 s each on 16 vCPUs (AMD EPYC).", "a search for a fragment's poses among spectators with the learned potential PET-MAD (153 atoms): 1,993 s on 16 vCPUs (Intel Xeon).", "rev-vdW-DF2 search for a saddle and its ends in our DFT code, with the learned potential PET-MAD choosing the steps (153 atoms): 6,344 s on 16 vCPUs (Intel Xeon).", "r²SCAN+rVV10 single point on a slab in our DFT code, with a search for lower electronic states, 2 runs (124 to 153 atoms): 222 to 385 s each on 16 vCPUs (AMD EPYC).", "optB88-vdW single point on a slab in our DFT code, with a search for lower electronic states, 2 runs (124 to 153 atoms): 76 to 89 s each on 16 vCPUs (AMD EPYC, Intel Xeon).", "RPBE single point on a slab in our DFT code, with a search for lower electronic states, 2 runs (124 to 153 atoms): 52 to 75 s each on 16 vCPUs (AMD EPYC).", "rev-vdW-DF2 single point on a slab in our DFT code, with a search for lower electronic states (153 atoms): 320 s on 32 vCPUs (AMD EPYC).", "rev-vdW-DF2 force constants of an adsorbate by finite differences in our DFT code, 5 runs (153 atoms): 1,777 to 6,095 s each on 16 vCPUs (AMD EPYC, Intel Xeon)."]}